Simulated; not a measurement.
{"subject": "a clean grain boundary", "material": "Mo (bcc)", "boundary": "Σ89 (994)[1-10] symmetric tilt boundary", "method": "Plane-wave PAW DFT in our DFT code, at 0 K, without vibrations or spin–orbit coupling. The cell is a periodic bicrystal of 106 atoms, with two equivalent boundaries about 13 Å apart. r²SCAN relaxed its atoms (to 0.01 eV/Å, from a shaken start in place of the program's test for saddles) and its third vector, with the other two held at r²SCAN's bulk lattice. The boundary's energy is the bicrystal's excess over the perfect crystal, on the same k-points in the plane. The work of separation is the energy to part one boundary into two faces in the same repeat, so it has no plastic work and no larger reconstruction. The faces are as the cut leaves them, and may keep part of the boundary. r²SCAN relaxed the faces on a coarser mesh, and their energy is on the bicrystal's. The values in PBEsol and RPBE are single points on r²SCAN's structures, scaled evenly to each method's own bulk volume. The bicrystal's mesh has 56 k-points, a Gaussian smearing of 0.15 eV is extrapolated to none, and the smooth cutoff's middle is 450 eV in r²SCAN, 450 eV in PBEsol and 450 eV in RPBE. The search for lower electronic states was on for these energies.", "search": "Potentials only proposed the structures. 1,908 trials, many with annealing, varied the grains' slide and the boundary's number of atoms, in repeats of up to 2 coincidence cells. Most ran on the learned potential NEP89, and the learned potential PET-MAD ranked the best. The first two searches, which were independent, ended on the same energy. r²SCAN relaxed 5 candidates, and this is the lowest that ended soundly, or the simplest within 0.003 J/m² plus 0.7% of it. The cut is the weakest that the potential found among 87 flat and wavy ones, with the two weakest compared in r²SCAN.", "lab_check": "This sort missed its lab check, of clean boundaries in metals. The median of three of our higher-energy boundaries stood for a polycrystal. The energies were measured hot, and ours are at 0 K. Works of separation are unchecked.", "our_tests": "These are of samples from all our crystals. Of 62 boundaries searched again, about three times as long and from other seeds, 4 fell by 3 to 5% in energy and no other by over 1%. In 30, grains 1.7 times as thick changed the energy by 1.3% on average (at most 6.5%), and the excess volume by 0.03 Å (10% of its mean). Relaxing 13 again, with no symmetry and the program's own tolerances and test for saddles, left 12 within 0.5%, while one grain of the other transformed. On six, VASP's r²SCAN was within 3% of our DFT code's in the work of separation, and in the energy within 4%, or 0.003 J/m² for a twin of 0.02.", "geometry": {"relation": "The upper grain is the lower one turned by 180° about the boundary's normal.", "disorientation_deg": 34.9, "lower_grain's_directions": {"x": "[1-10]", "y": "[22-9]"}, "r²SCAN_lattice_constants_A": [3.151, 3.151, 3.151], "in_series": ["symmetric tilt about [1-10], at 145.1° (the tilt angle, which is 0° on (001))"]}, "boundary_energy_J_m2": {"r²SCAN": 2.277, "PBEsol": 2.222, "RPBE": 2.038}, "work_of_separation_J_m2": {"r²SCAN": 4.24, "PBEsol": 4.55, "RPBE": 3.65}, "agreement": "The methods agree on the sign of the boundary's energy, and span 10% of r²SCAN's value. The methods agree on the sign of the work of separation, and span 21% of r²SCAN's value.", "r²SCAN_form": {"about": "A bond joins atoms within 3.8 Å. An atom is disturbed if its nearest shells, of twelve or more atoms, lie, as a root mean square, over a tenth of the shortest bond from their places in either grain. A hole's radius is the distance from its middle to the nearest nucleus. Counts are for one boundary.", "excess_volume_A3_per_A2": 0.26, "repeat_in_coincidence_cells": 1, "repeat's_area_A2": 66.2, "the_boundary's_plane_is": "no mirror or glide plane", "disturbed_atoms_per_nm2": 33.2, "net_bonds_missing_per_nm2": 13.6, "bonds_cut_in_separation_per_nm2": 52.9, "shortest_distances_A": {"bicrystal": {"Mo–Mo": 2.4}, "bulk": {"Mo–Mo": 2.73}}, "roomiest_hole's_radius_A": {"bicrystal": 2.15, "bulk": 1.76}}, "r²SCAN_sites": {"about": "The 12 most disturbed of the boundary's unlike sites, and then the bulk's.", "columns": ["element", "height_over_the_boundary_A", "in_each_repeat", "bonds", "shortest_bond_A", "mean_bond_A", "voronoi_volume_A3", "bader_charge_e"], "rows": [["Mo", 0.41, 1, 11, 2.45, 2.8, 15.6, -0.2], ["Mo", 0.39, 1, 11, 2.4, 2.76, 14.8, -0.22], ["Mo", -0.85, 1, 11, 2.41, 2.79, 15.4, -0.21], ["Mo", -0.91, 1, 12, 2.57, 2.87, 16.3, -0.1], ["Mo", 0.44, 1, 14, 2.7, 3.0, 17.3, -0.01], ["Mo", 0.43, 1, 14, 2.7, 2.96, 16.5, -0.02], ["Mo", -0.93, 1, 14, 2.7, 2.99, 16.9, -0.03], ["Mo", -1.2, 1, 14, 2.69, 2.98, 17.2, 0.1], ["Mo", 0.87, 1, 15, 2.74, 3.11, 18.8, 0.12], ["Mo", 0.75, 1, 15, 2.73, 3.05, 17.9, 0.17], ["Mo", 1.91, 1, 12, 2.57, 2.85, 15.8, -0.11], ["Mo", -1.35, 1, 14, 2.75, 3.0, 17.8, 0.14], ["Mo", "bulk", null, 14, 2.73, 2.91, 15.6, 0.0]]}, "r²SCAN_other_forms": [{"repeat_in_coincidence_cells": 1, "boundary_energy_J_m2": 2.287, "excess_volume_A3_per_A2": 0.26}, {"repeat_in_coincidence_cells": 2, "boundary_energy_J_m2": 2.327, "excess_volume_A3_per_A2": 0.27}], "r²SCAN_structure": {"about": "The relaxed bicrystal, in Cartesian Å. One boundary lies at z = 12.78, and the other at about 0.", "cell": [[4.456, 0.0, 0.0], [-2.228, 14.862, 0.0], [0.0, 0.0, 25.559]], "atoms": ["Mo 1.11 6.81 0.39", "Mo -1.11 13.55 0.41", "Mo 3.34 5.28 0.43", "Mo 1.11 12.02 0.44", "Mo 1.11 3.74 0.75", "Mo -1.11 10.47 0.87", "Mo 3.34 2.20 1.51", "Mo 1.11 9.05 1.65", "Mo 1.11 0.77 1.91", "Mo -1.11 7.48 2.14", "Mo 1.11 14.14 2.29", "Mo 1.11 5.89 2.66", "Mo -1.11 12.59 2.75", "Mo 3.34 4.42 3.03", "Mo 1.11 11.14 3.17", "Mo 1.11 2.93 3.52", "Mo -1.11 9.63 3.68", "Mo 3.34 1.43 4.02", "Mo 1.11 8.14 4.22", "Mo -1.11 14.80 4.47", "Mo 3.34 6.62 4.70", "Mo 1.11 13.29 4.89", "Mo 1.11 5.10 5.17", "Mo -1.11 11.79 5.33", "Mo 3.34 3.60 5.66", "Mo 1.11 10.29 5.82", "Mo 1.11 2.10 6.13", "Mo -1.11 8.78 6.30", "Mo 3.34 0.60 6.59", "Mo 1.11 7.27 6.80", "Mo -1.11 13.96 7.05", "Mo 3.34 5.76 7.30", "Mo 1.11 12.46 7.47", "Mo 1.11 4.26 7.78", "Mo -1.11 10.95 7.92", "Mo 3.34 2.76 8.27", "Mo 1.11 9.45 8.39", "Mo 1.11 1.27 8.75", "Mo -1.11 7.92 8.91", "Mo 1.11 14.63 9.22", "Mo 1.11 6.43 9.39", "Mo -1.11 13.16 9.59", "Mo 3.34 4.92 9.94", "Mo 1.11 11.61 10.05", "Mo 1.11 3.45 10.41", "Mo -1.11 10.10 10.47", "Mo 3.34 1.97 10.83", "Mo 1.11 8.70 10.86", "Mo 1.11 0.42 11.43", "Mo 3.34 7.06 11.58", "Mo 1.11 13.71 11.85", "Mo 1.11 5.57 11.87", "Mo -1.11 12.19 11.93", "Mo 1.11 8.05 13.17", "Mo 3.34 1.31 13.19", "Mo -1.11 9.58 13.21", "Mo 1.11 2.85 13.21", "Mo 1.11 11.12 13.53", "Mo 3.34 4.39 13.65", "Mo -1.11 12.66 14.29", "Mo 1.11 5.82 14.42", "Mo 1.11 14.10 14.69", "Mo 3.34 7.38 14.92", "Mo 1.11 0.72 15.07", "Mo 1.11 8.97 15.44", "Mo 3.34 2.28 15.53", "Mo -1.11 10.44 15.81", "Mo 1.11 3.73 15.95", "Mo 1.11 11.93 16.30", "Mo 3.34 5.23 16.46", "Mo -1.11 13.43 16.80", "Mo 1.11 6.73 17.00", "Mo 3.34 0.07 17.25", "Mo -1.11 8.24 17.48", "Mo 1.11 1.57 17.67", "Mo 1.11 9.77 17.95", "Mo 3.34 3.07 18.11", "Mo -1.11 11.26 18.44", "Mo 1.11 4.57 18.60", "Mo 1.11 12.76 18.91", "Mo 3.34 6.09 19.08", "Mo -1.11 14.26 19.37", "Mo 1.11 7.59 19.58", "Mo 3.34 0.90 19.83", "Mo -1.11 9.10 20.08", "Mo 1.11 2.40 20.25", "Mo 1.11 10.61 20.56", "Mo 3.34 3.91 20.70", "Mo -1.11 12.10 21.05", "Mo 1.11 5.41 21.16", "Mo 1.11 13.59 21.53", "Mo 3.34 6.95 21.69", "Mo 1.11 0.23 22.00", "Mo 1.11 8.43 22.17", "Mo 3.34 1.71 22.37", "Mo -1.11 9.94 22.72", "Mo 1.11 3.25 22.83", "Mo 1.11 11.42 23.19", "Mo 3.34 4.76 23.25", "Mo -1.11 12.90 23.61", "Mo 1.11 6.16 23.64", "Mo 1.11 14.45 24.21", "Mo -1.11 7.80 24.36", "Mo 1.11 1.15 24.62", "Mo 1.11 9.30 24.65", "Mo 3.34 2.67 24.71"]}, "run_times": ["search for the boundary's low forms, on the learned potential NEP89 (in LAMMPS) and the learned potential PET-MAD, 2 runs: 452 to 1,084 s each on 16 vCPUs (AMD EPYC, Intel Xeon).", "r²SCAN relaxation of the bulk, in our DFT code (1 atoms): 12 s on 16 vCPUs (AMD EPYC).", "r²SCAN relaxation of one form of the boundary, with single points of it and of the perfect crystal, in our DFT code, 3 runs (106 atoms): 553 to 816 s each on 16 vCPUs (AMD EPYC).", "r²SCAN relaxation of one form of the boundary, with single points of it and of the perfect crystal, in our DFT code, 2 runs (210 to 214 atoms): 943 to 1,000 s each on 32 vCPUs (AMD EPYC, Intel Xeon).", "r²SCAN single points of the bicrystal and the perfect crystal, in our DFT code, 3 runs (106 to 210 atoms): 924 to 2,372 s each on 32 vCPUs (AMD EPYC).", "search for the weakest cut, on the learned potential PET-MAD (106 atoms): 58 s on 16 vCPUs (Intel Xeon).", "r²SCAN relaxation and single point of the cleaved cell, in our DFT code, 2 runs (106 atoms): 1,615 to 1,775 s each on 32 vCPUs (AMD EPYC).", "PBEsol relaxation of the bulk, in our DFT code (1 atoms): 13 s on 16 vCPUs (AMD EPYC).", "PBEsol single points of the bicrystal and the perfect crystal, in our DFT code (106 atoms): 826 s on 16 vCPUs (Intel Xeon).", "PBEsol single point of the cleaved cell, in our DFT code (106 atoms): 559 s on 32 vCPUs (AMD EPYC).", "RPBE relaxation of the bulk, in our DFT code (1 atoms): 13 s on 16 vCPUs (AMD EPYC).", "RPBE single points of the bicrystal and the perfect crystal, in our DFT code (106 atoms): 874 s on 16 vCPUs (AMD EPYC).", "RPBE single point of the cleaved cell, in our DFT code (106 atoms): 793 s on 32 vCPUs (AMD EPYC).", "r²SCAN single points of the bicrystal and the perfect crystal, in our DFT code, in which at least one calculation stopped for want of memory: 2,334 s on 32 vCPUs (AMD EPYC)."]}